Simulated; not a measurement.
{"formula": "Ru2MnGa", "space_group": "Fm-3m", "property": "magnetic moments under pressure", "method": {"name": "r²SCAN, from cells of slightly less and more volume with the shape and atoms relaxed, at 0 K", "program": "dft", "known_error": "In our tests of r²SCAN on three strongly magnetic metals, the net moment's fall with pressure was within 12% of the measured one in two of them, but three times too small in YFe₂, and in 29 crystals whose d ln m/d ln V was 1 or more, another meta-GGA found no magnetic order in half, and typically differed by a factor of two in the rest."}, "notes": ["The remaining notes are on the crystal's structure and ground state.", "r²SCAN can give a metal moments that are too large, or that the real one lacks, and can choose the wrong order."], "structure": {"cell": {"a": 5.96}, "sites": [["Ru", "8c", 0.25, 0.25, 0.25], ["Mn", "4a", 0, 0, 0], ["Ga", "4b", 0.5, 0.5, 0.5]], "relaxed_in": "r²SCAN", "starting_structure": "a calculated one from the Materials Cloud three-dimensional crystals database, as copied in the data set Massive Atomic Diversity"}, "values": {"log_moment_slope_with_log_volume": 1.37, "hydrostatic_bulk_modulus_GPa": 224}, "ground_state": {"method": "r²SCAN", "program": "dft", "energy_above_hull_meV_per_atom": 0, "magnetic_order": "antiferromagnetic"}, "notes_on_the_results": {"notes": ["With 2% less and more volume (steps of 0.02 in ln V), and the shape and atoms relaxed, in the same magnetic order, the pressure changes by +4.71 and −4.25 GPa, which is a bulk modulus of 224 GPa.", "The integral of the spin density's size, which is 0.91 μB per atom, changes by −2.73% when squeezed and by +2.77% when stretched, so d ln m/d ln V is 1.37."]}, "run_times": {"this_property": ["r²SCAN relaxation in a fixed cell, 5 runs (8 atoms, 864 k-points, spin-polarised): from 39 s (1 step) to 95 s (2 steps) on 16 vCPUs, summing to 5.2 min."]}}